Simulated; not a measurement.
{"formula": "Y3Ni2Au", "space_group": "P4/mmm", "property": "Bader charges", "method": {"name": "r²SCAN, with Bader's analysis of the density", "program": "our DFT code", "known_error": "In our tests on over 100 crystals, our DFT code's and VASP's mean charges of an element differed by 0.01 e in the median, and by about 0.3 e at most, in perchlorates, where our DFT code's match a calculation with all the electrons."}, "notes": ["Sites are numbered by element in the order of the structure's list, and are given only where an element's atoms differ by 0.05 e or more.", "A Bader charge is not an oxidation state: in a salt it's usually smaller, and in an alloy it also counts how the atoms share the space.", "Our own script averages the atoms' charges, and gives any maximum of the density on a bond between two like atoms of a non-metal or metalloid to those atoms.", "Electrons between the atoms, as in an electride, count as an atom's unless the density has a maximum there.", "The values leave out spin–orbit coupling."], "structure": {"cell": {"a": 3.427, "c": 10.449}, "sites": [["Y", "1a", 0, 0, 0], ["Y", "2g", 0, 0, 0.3181], ["Ni", "2h", 0.5, 0.5, 0.1598], ["Au", "1d", 0.5, 0.5, 0.5]], "relaxed_in": "r²SCAN", "starting_structure": "a calculated one from the Alexandria database"}, "values": {"mean_charges_e": {"Y": 1.57, "Ni": -1.55, "Au": -1.59}, "charges_of_unlike_sites_e": {"Y1": 1.5, "Y2": 1.6}, "mean_basin_volumes_Å3": {"Y": 15.7, "Ni": 23.4, "Au": 28.8}}, "ground_state": {"method": "r²SCAN", "program": "our DFT code", "energy_above_hull_meV_per_atom": 65, "magnetic_order": "none"}, "run_times": {"this_property": ["Our DFT code, r²SCAN single point with Bader charges (6 atoms, 726 k-points): 13 s on 4 vCPUs (AMD EPYC)."]}}